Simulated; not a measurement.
{"formula": "MgCrF4", "space_group": "C2/c", "property": "a calculation that gave no result", "of": {"calculation": "magnetocrystalline anisotropy", "settings": {"functional": "r2SCAN", "self-consistent": false}}, "method": {"name": "magnetocrystalline anisotropy, for the crystal as relaxed in r²SCAN+U (U = 1 eV on Cr)", "program": "dft"}, "notes": ["The remaining notes are on the crystal's structure and ground state.", "In our tests on five chlorides and bromides, the gap in r²SCAN with a U was up to 1.5 eV too narrow. We have tested no fluoride, whose gap may be several eV too narrow.", "r²SCAN+U can choose the wrong magnetic order, or give one to a crystal that really has none."], "caution": "The crystal's structure or ground state is in some doubt; see the notes after the results.", "structure": {"cell": {"a": 11.004, "b": 5.626, "c": 4.952, "beta": 112.22}, "sites": [["Mg", "4e", 0, 0.1778, 0.25], ["Cr", "4c", 0.25, 0.25, 0], ["F", "8f", 0.1031, 0.1044, 0.6683], ["F", "8f", 0.1324, 0.3711, 0.1885]], "relaxed_in": "r²SCAN+U (U = 1 eV on Cr)", "starting_structure": "a calculated one from the Alexandria database"}, "ground_state": {"method": "r²SCAN+U", "program": "dft", "energy_above_hull_meV_per_atom": 40, "magnetic_order": "ferromagnetic", "kind_of_order_is_decided_in_this_method": false}, "notes_on_the_results": {"notes": ["The anisotropy is not settled, since second variation comes out unstable, and self-consistent runs alone aren't made for an order of so low a symmetry. The finest k-mesh has 60 points, with a smearing of 0.05 eV. An unstable response may be the method's fault, or the calculated collinear order may be no minimum.", "The remaining notes are on the crystal's structure and ground state.", "Learned potentials relaxed some other structures of this formula and put them higher, and DFT didn't calculate them, so one may still be lower.", "The lowest calculated mixture of competing phases rests on the fitted energy of Cr, with which that metal's compounds are usually off by 0.1 eV for each of its atoms, and seldom by over 0.3. Alloys and other metal-rich compounds of Cr are left out in r²SCAN+U, and one of them might lower the mixture.", "The magnetic order is undecided, since the lowest states are too close to rank with confidence.", "The gap depends on the order: in r²SCAN+U and on the same k-points, another state, with opposed spins and no net moment, has a gap that is 0.11 eV wider."]}, "run_times": {"this_calculation": ["r²SCAN single point with force-theorem magnetic anisotropy, stopped by an error, 3 runs (12 atoms, 60 k-points, spin-polarised): 14 to 25 s each on 16 vCPUs (AMD EPYC), summing to 58 s.", "r²SCAN single point (12 atoms, 60 k-points, spin-polarised): 18 s on 4 vCPUs (AMD EPYC).", "pymatgen, Ewald sums of magnetic dipoles: 1 s on 4 vCPUs (AMD EPYC).", "Together these used 17 vCPU-minutes."]}}